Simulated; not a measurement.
{"formula": "Er2Mo2C3", "space_group": "C2/m", "property": "electric field gradients and quadrupole couplings", "method": {"name": "r²SCAN", "program": "our DFT code", "known_error": "In our tests on 74 crystals, 83 quadrupole couplings of various elements lay typically 10% from the measured ones, and within 25% four times in five, though small ones can be far off."}, "notes": ["The gradients are for atoms at rest. Vzz is the tensor's principal value of largest size. A coupling is the size of eQVzz/h, for the isotope's tabulated quadrupole moment Q (Stone, IAEA, INDC(NDS)-0833, 2021). A site's number counts its element's sites in the structure's order.", "In our tests on five metals of lanthanides with 4f in the core, each relaxed in both codes, our DFT code's and VASP's gradients at atoms other than the lanthanide and Pt differed by up to a quarter, and small ones and their asymmetries by more.", "Any hyperfine field from the 4f moments of Er is left out.", "The remaining notes are on the crystal's structure and ground state.", "Er is calculated as trivalent, with its 4f electrons held in the core, so their moment and levels are left out. Its PAW file is pslibrary's, regenerated with an added f projector that was set by agreement with VASP."], "caution": "Some of these results are doubtful; see the notes after them.", "structure": {"cell": {"a": 11.602, "b": 3.315, "c": 5.666, "beta": 111.92}, "sites": [["Er", "4i", 0.3894, 0, 0.1738], ["Mo", "4i", 0.1566, 0, 0.3265], ["C", "2a", 0, 0, 0], ["C", "4i", 0.2481, 0, 0.735]], "relaxed_in": "r²SCAN", "starting_structure": "a measured one from the Crystallography Open Database"}, "values": {"sites": {"Er": {"Vzz_1e21_V_per_m2": null}, "Mo": {"Vzz_1e21_V_per_m2": -18.0, "asymmetry": 0.35, "Vzz_axis": "towards a neighbouring C", "isotope": "95Mo", "quadrupole_coupling_size_MHz": 9.58, "highest_NQR_line_MHz": 2.81}, "C1": {"Vzz_1e21_V_per_m2": -2.78, "asymmetry": 0.05}, "C2": {"Vzz_1e21_V_per_m2": -0.55, "asymmetry": 0.22}}}, "ground_state": {"method": "r²SCAN", "program": "our DFT code", "energy_above_hull_meV_per_atom": 0, "magnetic_order_without_4f_moments": "none"}, "notes_on_the_results": {"notes": ["In 10²¹ V/m², Vzz comes out as −6.78 (asymmetry 0.81) at Er. That isn't given as a value, since the 4f electrons are frozen as a round shell, which leaves out their own gradient.", "By Löwdin's projections, Mo's d orbitals hold 5.00 electrons, and dxy + dx²−y² − (dxz + dyz)/2 − dz² is −0.01, with z along the axis of Vzz. These counts move charge from anions to cations, so they compare only between sites with like neighbours, and to about 0.03 electron. A positive imbalance makes Vzz more positive, but uneven p orbitals, which aren't counted, often outweigh it.", "At C1 and C2, a coarser mesh of k-points may change the gradient by up to a quarter, or by 0.04 × 10²¹ V/m² where it is small.", "Where the asymmetry is near 1, Vzz's sign and axis say little.", "The remaining notes are on the crystal's structure and ground state.", "Learned potentials relaxed some other structures of this formula and put them higher, and DFT didn't calculate them, so one may still be lower."]}, "run_times": {"this_property": ["Our DFT code, r²SCAN single point with electric field gradients, 2 runs (7 atoms): 11 s (1,980 k-points) and 31 s (4,320 k-points) on 16 vCPUs (AMD EPYC).", "Our DFT code, r²SCAN single point (7 atoms, 972 k-points): 9 s on 16 vCPUs (AMD EPYC).", "Together these used 14 vCPU-minutes."]}}